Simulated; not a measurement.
{"formula": "ZrRhPdZn", "space_group": "I-4m2", "property": "orbital make-up of the electronic states", "method": {"name": "r²SCAN, with Löwdin's projections of the states", "program": "our DFT code", "known_error": "In our tests on 61 crystals, our DFT code and VASP agreed within 0.05 eV on a centre and 1 point on a share nine times in ten, but another choice of orbitals often changes a share by 10 to 60% of itself, and typically moves a centre by 0.1 eV, or by 0.3 for an early metal's d and 0.7 for a metal's p."}, "notes": ["Our DFT code projects the states on free atoms' orbitals, made orthogonal by Löwdin's method, and our own script averages over energy, so counts and shares are approximate.", "A shell's centre is the mean energy of the middle 80% of its filled states, over all its element's atoms, and its marks are the means around their 10% and 90% points. Its count includes its share of the bonds, so a formally empty shell has one too.", "In our tests against measurement (in arXiv:1505.05245 and arXiv:2007.11150), r²SCAN put the d states of Zn and Cd 1.6 to 3.2 eV too high.", "Energies are from the Fermi level, and states are counted down to −12 eV, or −17 for Zr 4d and Zn 3d. A shell may have gaps between its marks, so its centre is a mean and needn't be a level. Weight in a distant band can pull a mark far out, and the centre too.", "Densities of states are of both spins, and are converged to about 5%, except beside narrow peaks and in dips. Those at the Fermi level are averaged over about 0.1 eV, so beside a steep edge they take in its tail.", "The rest of the states lies in shells that aren't named, such as most elements' outer s, or in no orbital, as between the atoms. Most metals' empty p shells aren't projected on, so their neighbours' counts and shares take in part of that weight."], "structure": {"cell": {"a": 4.162, "c": 7.249}, "sites": [["Zr", "2a", 0, 0, 0], ["Rh", "2c", 0, 0.5, 0.25], ["Pd", "2d", 0, 0.5, 0.75], ["Zn", "2b", 0, 0, 0.5]], "relaxed_in": "r²SCAN", "starting_structure": "a calculated one from the Alexandria database"}, "values": {"filled_shells": {"Zr 4d": {"electrons_per_atom": 3.1, "centre_eV": -2.91, "lower_mark_eV": -5.6, "upper_mark_eV": -0.5}, "Rh 4d": {"electrons_per_atom": 8.5, "centre_eV": -2.67, "lower_mark_eV": -4.6, "upper_mark_eV": -1.5}, "Pd 4d": {"electrons_per_atom": 9.2, "centre_eV": -3.86, "lower_mark_eV": -5.1, "upper_mark_eV": -2.2}, "Zn 3d": {"electrons_per_atom": 10.0, "centre_eV": -7.37, "lower_mark_eV": -7.5, "upper_mark_eV": -7.0}}, "states_at_the_fermi_level_per_eV_per_atom": 0.32, "mean_states_per_eV_per_atom_in_ranges_from_the_fermi_level": {"−1.5 to 0 eV": 0.44, "−0.3 to 0 eV": 0.33, "0 to 0.3 eV": 0.37, "0 to 1.5 eV": 0.54}, "shares_at_the_fermi_level_percent": {"Zr 4d": 45, "Rh 4d": 16, "Pd 4d": 8, "Zn 3d": 1, "the rest": 31}, "states_at_the_fermi_level_per_eV_per_atom_of_its_element": {"Zr 4d": 0.58, "Rh 4d": 0.2, "Pd 4d": 0.1, "Zn 3d": 0.008}}, "ground_state": {"method": "r²SCAN", "program": "our DFT code", "energy_above_hull_meV_per_atom": 15, "magnetic_order": "none"}, "notes_on_the_results": {"notes": ["Within 1.5 eV of the Fermi level the density of states, per eV and atom and averaged over about 0.1 eV, is highest (1.49) at +0.95 eV. It stays above half of that from +0.78 to +1.08 eV. Within 1.5 eV of the Fermi level it is lowest (0.26) at the upper end of that range."]}, "run_times": {"this_property": ["Our DFT code, r²SCAN single point with density of states (4 atoms, 10×10×10 k-mesh, 18×18×18 k-mesh for the density of states): 38 s on 4 vCPUs (AMD EPYC)."]}}